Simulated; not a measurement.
{"formula": "Ti6IrGa3", "space_group": "P2_1/m", "property": "plasma frequency and Fermi velocity", "method": {"name": "r²SCAN", "program": "The DFT code and BoltzTraP2 26.3.1", "known_error": "In our tests on 28 metals, its plasma frequencies missed the measured ones by 13% in the median and were mostly too high, most of all in the magnets Fe and FeSn, at 1.7 and 2.6 times the measured."}, "notes": ["BoltzTraP2 interpolated the bands from 1344 irreducible k-points. The sums over the Fermi surface are at 300 K, without spin–orbit coupling. The plasma frequency is Drude's, unscreened. All electrons are taken to have one mean free path λ, which isn't calculated. Correlations that make electrons heavier are left out.", "These are the figures of the magnetic order that is given, and can change much with that order.", "The remaining notes are on the crystal's structure and ground state.", "r²SCAN can give a metal moments that are too large, or that the real one lacks, and can choose the wrong order."], "values": {"plasma_frequency_eV": 1.51, "rms_fermi_velocity_1e5_m_per_s": 1.67, "resistivity_times_mean_free_path_1e-16_ohm_m2": 38.5, "lowest_plasma_frequency_eV": 1.42, "highest_plasma_frequency_eV": 1.64, "resistivity_times_mean_free_path_along_best_axis_1e-16_ohm_m2": 33.2, "resistivity_times_mean_free_path_along_worst_axis_1e-16_ohm_m2": 43.3, "spin_polarisation_of_current_percent": -2}, "structure": {"cell": {"a": 7.616, "b": 4.506, "c": 9.594, "beta": 108.47}, "sites": [["Ti", "2e", 0.0403, 0.25, 0.4162], ["Ti", "2e", 0.2528, 0.25, 0.0087], ["Ti", "2e", 0.3468, 0.25, 0.3063], ["Ti", "2e", 0.4314, 0.25, 0.6134], ["Ti", "2e", 0.6493, 0.25, 0.2038], ["Ti", "2e", 0.843, 0.25, 0.8153], ["Ir", "2e", 0.5476, 0.25, 0.9018], ["Ga", "2e", 0.1384, 0.25, 0.7141], ["Ga", "2e", 0.725, 0.25, 0.5195], ["Ga", "2e", 0.9627, 0.25, 0.12]], "relaxed_in": "r²SCAN", "starting_structure": "a calculated one from the Alexandria database"}, "ground_state": {"method": "r²SCAN", "program": "dft", "energy_above_hull_meV_per_atom": 71, "magnetic_order": "ferrimagnetic"}, "notes_on_the_results": {"notes": ["The plasma frequency is 1.64 eV along b, 1.46 at 2° from [10−1] and 1.42 at 12° from [101], with a root mean square of 1.51.", "The resistivity times λ is 33.2 × 10⁻¹⁶ Ω m² along b, 40.5 at 16° from c and 43.3 at 16° from the normal to the bc plane, with a harmonic mean of 38.5.", "The mean plasma frequency is 1.05 eV for the majority spin and 1.08 eV for the minority spin, which add in squares. In these sums the two spins have 0.16 and 0.33 states per eV and atom, with root-mean-square velocities of 2.01 and 1.46 × 10⁵ m/s. With one relaxation time, the current's spin polarisation is 2%, in favour of the minority spin."]}, "run_times": {"this_property": ["r²SCAN single point with band energies, 9 runs (20 atoms, 288 k-points, spin-polarised): from 2.2 min (bands at 74 k-points) to 4.4 min (bands at 320 k-points) on 16 vCPUs (Intel Xeon), summing to 30 min.", "BoltzTraP2, band interpolation and Boltzmann transport, 4 runs (20 atoms): from 5 s (23 bands, 74 irreducible k-points) to 14 s (24 bands, 1,344 irreducible k-points) on 4 vCPUs (AMD EPYC), summing to 32 s.", "Together these used 8.1 vCPU-hours."]}}